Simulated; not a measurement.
{"formula": "Lu2Mo3O12", "space_group": "Pbcn", "property": "point defect", "of": {"defect": "Cl on O's site", "site": ["O", "8d", 0.1668, 0.3616, 0.2122]}, "method": {"name": "r²SCAN supercell at one k-point, searched from several starting structures in PBEsol, relaxed in VASP, given its energies by single points in our DFT code, corrected for its size, and set against HSE06's band edges", "program": "VASP 6.6.1 for the supercells' structures, with our DFT code for their energies, our DFT code for the band edges and the permittivity, our DFT code for the search for higher spins, and pydefect 0.10.1 for the correction", "known_error": "Twenty donors' levels were 0.15 eV from measured ones on average, but the seven deeper than 0.1 eV were 0.4 off and the worst 1.4; formation energies were 0.5 eV off for Schottky and Frenkel pairs, nearly all in halides, and a like calculation of neutral oxygen vacancies was 0.8 eV off. All those tests but the oxygen vacancies' had VASP's energies for the supercells, and not our DFT code's. For those energies the cells weren't relaxed again in our DFT code, which would usually change the energies only slightly. A capture's relaxation and emission peak are more sensitive to that."}, "notes": ["The remaining notes are on the crystal's structure and ground state.", "In a wide-gap oxide of Ti, V, Nb, Ta, Mo or W, the gap in r²SCAN is typically 0 to 15% below the measured edge of absorption, by our tests."], "caution": "Some of these results are doubtful; see the notes after them.", "structure": {"cell": {"a": 13.753, "b": 9.877, "c": 9.982}, "sites": [["Lu", "8d", 0.1183, 0.2492, 0.0338], ["Mo", "4c", 0, 0.974, 0.25], ["Mo", "8d", 0.1439, 0.3939, 0.383], ["O", "8d", 0.0312, 0.3221, 0.4268], ["O", "8d", 0.0602, 0.1286, 0.8682], ["O", "8d", 0.0858, 0.0778, 0.1684], ["O", "8d", 0.1399, 0.4298, 0.9102], ["O", "8d", 0.1668, 0.3616, 0.2122], ["O", "8d", 0.2364, 0.3216, 0.4826]], "relaxed_in": "r²SCAN", "starting_structure": "a calculated one from the Materials Project"}, "values": {"host_band_gap_eV": 5.49, "stable_charges": [1, 0], "further_charges_may_be_stable": true, "transition_levels": [{"charges": "+1/0", "above_valence_band_eV": 3.93, "below_conduction_band_eV": 1.55}], "formation_energy_with_fermi_level_at_valence_band_top_eV": {"+1": -2.28, "0": 1.66}, "formation_energy_with_fermi_level_in_mid_gap_eV": 0.46, "growth_for_these_energies": {"favours_the_defect": "most", "chemical_potentials_from_elements_at_0_K_eV": {"Cl": -1.2, "O": -2.14}, "in_equilibrium_with": ["solid MoO₂ from the Materials Project", "solid LuMoO₄Cl from the Materials Project"]}, "unpaired_electrons": {"+1": 0, "0": 1}, "capture_of_a_carrier": {"charge_before": 0, "captures": "hole", "zero_phonon_line_eV": 3.93, "relaxation_energy_eV": 1.22, "mean_phonon_energy_meV": 69, "huang_rhys_factor": null, "classical_barrier_to_nonradiative_capture_eV": 1.51, "emission_peak_if_radiative_eV": 2.71, "emission_width_at_300_K_eV": 0.73}}, "ground_state": {"method": "r²SCAN", "program": "our DFT code", "energy_above_hull_meV_per_atom": 0, "magnetic_order": "none"}, "notes_on_the_results": {"notes": ["Charges from +1 to −1 were calculated, in a supercell of 68 atoms whose images lie 9.9 Å apart. There, at one mean-value k-point, away from Γ, VASP relaxed twelve defect structures with PBEsol, and then, with r²SCAN, the best at each charge that the defect held. A relaxation stops, often at its first step in the second functional, once it is predicted to gain under 4 meV more in the first or 8 meV in the second, and that gain is counted. One that runs out of steps may have up to 50 meV left. The size correction (after Kumagai and Oba) uses a static permittivity of 6.7 to 7.3 by axis. Of three sites it is on the one that is lowest at a charge of +1, by 0.08 and 0.25 eV in PBEsol. Its other charges were started only there, and on another site its levels may differ. Of the six sites that O has, only three were calculated.", "Aligned by the mean electrostatic potential, HSE06's valence-band top lies 0.72 eV below r²SCAN's, and its conduction-band bottom 0.37 eV above r²SCAN's, whose gap is 4.39 eV with the supercell's settings. Unless it is said below, a deep level stays put while those edges move, so its depth changes by that edge's shift.", "The formation energies and levels are from single points in our DFT code with r²SCAN, at the same k-point, on the structures that VASP relaxed: the perfect cell's and the defect's at charges of +1, 0 and −1. The elements' energies are our DFT code's too, as the chemical potentials are. The structures, the spins, the orbitals that decide which states count and the relaxation that follows a capture are VASP's. So are r²SCAN's own gap and band edges above, and the energy by which the perfect crystal traps a carrier, which therefore compares only roughly with the energies here.", "At a charge of +1, it has 1 Mo at 2.27 Å and 1 Lu at 2.79 Å, where O had 1 Mo at 1.76 Å and 1 Lu at 2.20 Å, and lies 0.8 Å off the site. At a charge of 0, with one unpaired electron and 81% of the atoms' spin on one Mo, it has 1 Mo at 2.37 Å and 1 Lu at 2.71 Å, where O had 1 Mo at 1.76 Å and 1 Lu at 2.20 Å, and lies 0.9 Å off the site. At a charge of −1, with two unpaired electrons and 78% of the atoms' spin on one Mo, it has 1 Mo at 2.41 Å and 1 Lu at 2.66 Å, where O had 1 Mo at 1.76 Å and 1 Lu at 2.20 Å, and lies 0.9 Å off the site.", "Where a closed shell's last filled and first empty orbitals lay close in energy and were at least partly localised, our DFT code relaxed it in r²SCAN both without spin and as a triplet. For the charge of −1, where they lay 0.41 eV apart, the triplet was then relaxed in VASP too, and there it lies 0.17 eV lower than the closed shell, and so takes its place. No state with opposed spins and no net moment was sought.", "At a charge of 0 the defect can capture a hole from the valence-band top, which frees 3.93 eV. The atoms then move, by 4.8 amu^½ Å in mass-weighted distance, and give 1.22 eV to phonons, so the emission peaks at 2.71 eV. Of that relaxation, 0.33 eV is the correction for the cell's size, mostly for the ions' polarisation beyond it. The motion and its forces are only those within the cell. By the forces that set off that motion, the phonons' mean energy is 69 meV, and so the Huang–Rhys factor is 18. That makes the band 0.69 eV wide at half its height in the cold, and 0.73 eV at 300 K. The two states' parabolas cross 1.5 eV up, which is the classical barrier to capture without light. Any error in HSE06's gap passes into these energies. Stiff modes rule the phonons' mean energy, and far softer ones the atoms' motion, so that Huang–Rhys factor can't be trusted. The hole is taken from its band's edge, though by this method it first traps itself in this crystal, by 0.65 eV, which would lower the zero-phonon line by as much. In our tests in GaN, this method's emission peaks were 0.15 to 0.9 eV too low.", "At a charge of −1, but for the move of the conduction-band bottom to HSE06's, electrons are bound hardly more deeply than in the perfect crystal, if at all, and may lie on the host. So that charge isn't counted. Whether a charge more negative than 0 is stable isn't known, since that turns on an energy that this method can't give.", "These numbers aren't settled, and are only for information. With the Fermi level at the valence-band top, the formation energy came out at 6.79 eV at a charge of −1. Counted from the valence-band top, the runs put the level (0/−1) at 5.13 eV.", "Cl₂ and O₂ are taken as no richer than at 1000 K and 1 bar, and all else is at 0 K. With the Fermi level less than 2.28 eV above the valence-band top its energy is below zero, so it would form until it had pushed the Fermi level back. The supercell's shape and volume were held, and the strain around this Cl reaches its images, so the formation energies may be too high or too low.", "Each charge's spin was chosen at a k-point that splits degenerate levels, and in PBEsol unless another came close there or a triplet was run as above, so a higher one may be the true one. Only the nearest neighbours are listed, so longer bonds may be left out. In such a compound of Mo, HSE06's gap may be too wide as well as too narrow, and the levels' depths err with it. The edges' error also passes into the formation energies of charged states, and of those with a shallow or localised carrier."]}, "run_times": {"this_property": ["Our DFT code, r²SCAN single point (68 atoms, 8 k-points): 43 s on 4 vCPUs (Intel Xeon 6975P-C).", "Our DFT code, HSE06 single point with band energies (68 atoms, 4 k-points, bands at 4 k-points): 17 min on 32 vCPUs (AMD EPYC).", "Our DFT code, r²SCAN single point with band energies (68 atoms, 3×3×3 k-mesh, bands at 4 k-points): 2.1 min on 4 vCPUs (Intel Xeon Platinum 8259CL).", "Our DFT code, r²SCAN DFPT Γ-point phonons, permittivity and Born charges with their ground state (68 atoms, 8 k-points, further k-points of its own for the field's response): 8.0 min on 16 vCPUs (AMD EPYC).", "pydefect, finite-size charge corrections, 15 runs: 2 to 4 s each on 4 vCPUs, summing to 39 s.", "Our DFT code, r²SCAN relaxation of a supercell's atoms, to compare its spins, 2 runs (68 atoms, 1 k-point): 67 s (2 steps) and 4.8 min (spin-polarised, 6 steps) on 4 vCPUs (Intel Xeon).", "Our DFT code, r²SCAN single point, 4 runs (68 atoms, 1 k-point): from 31 s (charged cell) to 1.9 min (spin-polarised, charged cell) on 4 vCPUs (Intel Xeon), summing to 4.6 min.", "Its runs, timed or not, include those on the perfect crystal, and any on an element, but not those behind its hull of competing phases."]}}